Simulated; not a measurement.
{"formula": "GaO(OH)", "space_group": "Pmn2_1", "property": "dielectric response", "method": {"name": "r²SCAN perturbation theory, at 0 K", "program": "dft"}, "notes": ["Any group that turns in the real crystal, and would add to the static permittivity, is held here in one orientation.", "The indices and the reflectance, at normal incidence, hold well below the gap and above the vibrations, and the polarisability is by Clausius and Mossotti's relation. A single permittivity is a mean over directions, and the single index and the reflectance follow from the mean electronic permittivity. The principal indices are listed lowest first, and the birefringence is their spread.", "Tensors have x along a and y in the plane of a and b, and a Born tensor is that of the atom at its site's listed position, with a row for each direction of the field. An element's sites are numbered in the structure's order.", "The listed frequencies are harmonic, at Γ and transverse, with each degenerate set given once. Stability away from Γ wasn't calculated.", "The static permittivity is for a cell that keeps its shape, so it leaves out any part from a piezoelectric strain.", "The remaining notes are on the crystal's structure and ground state.", "A real form can lie above another if it is made at high pressure or temperature. DFT can also misrank two forms, as r²SCAN puts rutile above anatase, and hcp Co above bcc.", "The gap in r²SCAN is typically 20 to 30% too narrow, by our tests."], "caution": "Some of these results are doubtful; see the notes after them.", "values": {"static_permittivity": 11.9, "electronic_permittivity": 3.64, "ionic_permittivity": 8.23, "refractive_index": 1.91, "principal_refractive_indices": [1.904, 1.905, 1.918], "birefringence": 0.014, "reflectance_below_the_gap": 0.098, "electronic_polarisability_Å3_per_formula_unit": 3.53, "static_permittivity_tensor": [[9.5, 0, 0], [0, 13.9, 0], [0, 0, 12.2]], "electronic_permittivity_tensor": [[3.63, 0, 0], [0, 3.68, 0], [0, 0, 3.63]], "born_charges_e": [{"site": "Ga", "mean": 3.27, "tensor": [[3.37, 0, 0], [0, 3.14, -0.19], [0, -0.12, 3.31]]}, {"site": "O1", "mean": -2.12, "tensor": [[-2.01, 0, 0], [0, -2.18, 0.19], [0, 0.2, -2.18]]}, {"site": "O2", "mean": -1.93, "tensor": [[-1.65, 0, 0], [0, -2.29, 0.06], [0, 0.14, -1.86]]}, {"site": "H", "mean": 0.78, "tensor": [[0.29, 0, 0], [0, 1.33, 0.68], [0, 0.56, 0.73]]}], "infrared_active_frequencies_cm-1": [215, 231, 300, 305, 326, 341, 448, 480, 493, 548, 557, 700, 1145, 1285, 1332, 2777, 2801], "permittivity_that_each_adds": [0.07, 1.14, 2.37, 1.08, 1.86, 0.06, 0.82, 0.16, 0.01, 0.0, 0.26, 0.06, 0.06, 0.05, 0.03, 0.06, 0.14], "other_optical_frequencies_cm-1": [158, 330, 505, 1114], "highest_polar_longitudinal_frequency_cm-1": 2968}, "measured": ["Measured on Ga2O3H2O (orthorhombic, Pnma): refractive index 1.84.", "Measured on Ga2O3(H2O) (orthorhombic, Pnma): refractive index 1.84 (single value)."], "structure": {"cell": {"a": 2.958, "b": 4.346, "c": 4.905}, "sites": [["Ga", "2a", 0, 0.2216, 0], ["O", "2a", 0, 0.0068, 0.3473], ["O", "2a", 0, 0.4983, 0.642], ["H", "2a", 0, 0.3117, 0.5184]], "relaxed_in": "r²SCAN", "starting_structure": "a calculated one from the Materials Project"}, "ground_state": {"method": "r²SCAN", "program": "dft", "energy_above_hull_meV_per_atom": 14, "magnetic_order": "none"}, "notes_on_the_results": {"notes": ["Of the 8.23 that the ions add to the mean permittivity, 2.37 comes from the vibration at 300 cm⁻¹ (kinetic energy 71% O and 27% Ga), 1.86 from that at 326 cm⁻¹ (56% O and 44% Ga) and 1.14 from that at 231 cm⁻¹ (80% Ga and 19% O). The polar vibrations' mean frequency, weighted by what each adds and taken over inverse squares, is 313 cm⁻¹.", "The lowest optical vibration's kinetic energy is 90% Ga, and the highest one's 93% H.", "A proton lies in a short hydrogen bond, which harmonic vibrations describe poorly.", "The remaining notes are on the crystal's structure and ground state.", "The crystal lies 14 meV per atom above another structure of this formula, a measured one (COD 2106422) in space group Pnma."], "on_the_method": {"known_error": "In our tests against measurements, in r²SCAN, electronic permittivities of main-group and closed-shell compounds were typically 4% too high (65 crystals), and static ones under 20 were 4% off (85, mostly measured at room temperature), but no tested crystal was molecular or hydrogen-bonded."}}, "run_times": {"this_property": ["r²SCAN DFPT Γ-point phonons, permittivity and Born charges with their ground state (8 atoms, 144 k-points, further k-points of its own for the field's response): 35 s on 4 vCPUs (Intel Xeon Platinum 8488C)."]}}